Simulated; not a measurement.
{"formula": "C6H10EuN3O11P2", "space_group": "C2/c", "property": "band gap and magnetic moments under pressure", "method": {"name": "r²SCAN+rVV10, from cells of slightly less and more volume with the shape and atoms relaxed, at 0 K", "program": "dft", "known_error": "In our tests of r²SCAN on nine mostly stiff crystals without moments, the gap's dE/d ln V was on average 1.0 eV from the measured one and its dE/dP 7 meV per GPa, though a soft crystal's error per GPa can be many times that, and those tests say nothing of a magnet's slopes."}, "notes": ["The remaining notes are on the crystal's structure and ground state.", "r²SCAN puts Eu's filled 4f levels too high, which narrows the gap of a compound of divalent Eu or closes it, and its volume can be 5% too small. It also binds trivalent Eu too weakly, by about 0.6 eV for each Eu atom beyond its usual error, in our test against measurement.", "Beside the open 4f shell of trivalent Ce, Eu or Yb, the gap in r²SCAN+rVV10 usually opens at the 4f levels, and was 4 to 8 times too narrow in our tests on five oxides.", "r²SCAN+rVV10 can choose the wrong magnetic order, or give one to a crystal that really has none."], "caution": "Some of these results are doubtful; see the notes after them.", "structure": {"cell": {"a": 13.621, "b": 10.702, "c": 9.959, "beta": 108.31}, "sites": [["Eu", "4e", 0, 0.1346, 0.25], ["C", "8f", 0.1416, 0.2377, 0.9236], ["C", "8f", 0.1796, 0.2555, 0.697], ["C", "8f", 0.1815, 0.2365, 0.0815], ["P", "8f", 0.1549, 0.0999, 0.6197], ["O", "4e", 0, 0.5371, 0.25], ["O", "8f", 0.0649, 0.3609, 0.3462], ["O", "8f", 0.0772, 0.0354, 0.6741], ["O", "8f", 0.1166, 0.2244, 0.1447], ["O", "8f", 0.1294, 0.1144, 0.4618], ["O", "8f", 0.2386, 0.4723, 0.3188], ["N", "4e", 0, 0.4223, 0.25], ["N", "8f", 0.2182, 0.2507, 0.8511], ["H", "8f", 0.0871, 0.3157, 0.8932], ["H", "8f", 0.0976, 0.1513, 0.89], ["H", "8f", 0.1084, 0.3103, 0.6644], ["H", "8f", 0.1822, 0.4353, 0.3476], ["H", "8f", 0.2364, 0.3027, 0.6583]], "relaxed_in": "r²SCAN+rVV10", "starting_structure": "a measured one from the Crystallography Open Database"}, "values": {"gap_slope_with_pressure_meV_per_GPa": null, "gap_slope_with_log_volume_eV": null, "least_direct_gap_slope_with_log_volume_eV": null, "log_moment_slope_with_log_volume": 0.05, "hydrostatic_bulk_modulus_GPa": 30.4}, "ground_state": {"method": "r²SCAN+rVV10", "program": "dft", "energy_above_hull_meV_per_atom": 301, "band_gap_eV": 0.59, "magnetic_order": "antiferromagnetic"}, "notes_on_the_results": {"notes": ["With 2% less and more volume (steps of 0.02 in ln V), and the shape and atoms relaxed, in the same magnetic order, the pressure changes by +0.64 and −0.58 GPa, which is a bulk modulus of 30.4 GPa. Each 1% of volume changes a by 0.26%, b by 0.44% and c by 0.24%, and the angles too.", "The r²SCAN+rVV10 gap changes by +26 meV when squeezed and by −38 meV when stretched. Those make no single slope. The squeezed side alone gives a dE/d ln V of −1.28 eV and the stretched side −1.91, and neither counts as a result.", "The least direct gap changes by +26 meV when squeezed and by −36 meV when stretched. Those make no single slope. The squeezed side alone gives a dE/d ln V of −1.29 eV and the stretched side −1.78, and neither counts as a result.", "The integral of the spin density's size, which is 0.19 μB per atom, changes by −0.10% when squeezed and by +0.11% when stretched, so d ln m/d ln V is 0.05.", "The remaining notes are on the crystal's structure and ground state.", "Its Eu has a moment of about 6 μB, which marks it as trivalent, or nearly so. The real trivalent ion has no moment in its ground state, since its orbital moment, which is left out here, cancels its spin. r²SCAN+rVV10 also puts its one empty majority-spin 4f level at or just above the Fermi level, which closes any real gap or makes it far too narrow.", "In its magnetic order, a distortion strains the crystal by up to 0.6% and shifts atoms by up to 0.05 Å, which is averaged out in the structure that is given."]}, "run_times": {"this_property": ["r²SCAN+rVV10 relaxation in a fixed cell, 11 runs (132 atoms, 40 k-points, spin-polarised): from 3.1 min (4 steps) to 18 min (8 steps) on 16 vCPUs, summing to 1.7 h.", "r²SCAN+rVV10 single point with band energies, 3 runs (132 atoms, 40 k-points, spin-polarised): from 3.8 min (bands at 21 k-points) to 6.5 min (bands at 22 k-points) on 16 vCPUs (Intel Xeon), summing to 15 min.", "Together these used 32 vCPU-hours."]}}